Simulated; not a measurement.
{"material": "amorphous B₅₇La₃₁Al₁₂ oxide", "family": "silicate glasses and oxynitrides", "design": {"base": "B", "second": "La", "second_percent": 31, "third": "Al", "third_percent": 12, "fourth": null, "fourth_percent": 0, "nitrogen": 0}, "nominal_atomic_percent": {"Al": 4.8, "B": 22.8, "La": 12.4, "O": 60.0}, "method": "One cell of this glass, which learned potentials quenched from the melt and DFT then relaxed. One cell's values scatter about the glass's. Springs kept the hot anions from pairing. So fast a quench leaves more disorder than a real glass has, and the composition may really crystallise or unmix. VASP then calculated the cells in r²SCAN+rVV10 at one k-point, without spin. A cell counts as relaxed if no force is over 0.15 eV/Å. A learned potential proposes how the ions follow a strain or a field, and directions in which it slides are pinned. That can leave one cell's modulus a fifth too high. The moduli are Voigt's averages, an upper bound. Neighbours are counted within 1.32 times the cation's usual distance to its three nearest anions, and their means are over the cations. The mean bond length averages each kind of bond's median. The formation energy is from the elements' crystals and molecules, whose runs had their own cutoff and k-meshes, with no correction. The electrons' responses are plain r²SCAN's. The spectrum is of independent electrons on a finer mesh, with the empty bands raised by HSE06's shift. Tauc's line is fitted where α is 30,000 to 200,000 per cm, and no gap is given where it ends well below the cells' lowest transitions. The index is at 633 nm, from ε∞ in a finite field, with that spectrum's dispersion.", "check_against_measurements": {"summary": "Against measurements on dense films and bulk glasses of oxides and oxynitrides, this method's mean error, and its root-mean-square error in a change, were: density 1% low and 5% (45 cases); Young's modulus 18% low and 21% (29 cases); index 1% high and 3% (34 cases); dielectric constant κ 3% low and 37% (76 cases); Tauc gap 13% low and 23% (31 cases, and 1 with no value). Over amorphous materials of all sorts, they were 1% high and 2% for 50 bond lengths, and 1% high and 13% for 53 coordination numbers. No formation energy or thermal conductivity was compared.", "properties": {"density": {"bar": "met", "least_change_taken_as_resolved": "12%"}, "Young's modulus": {"bar": "missed, with an error in a change of 21% (23% among films), against a bar of 11% and 64% for predicting no change", "least_change_taken_as_resolved": "26%"}, "refractive index": {"bar": "missed, with an error in a change of 4.1% among films, against a bar of 3.5% and 19% for predicting no change", "least_change_taken_as_resolved": "7%"}, "dielectric constant κ": {"bar": "missed, with an error in a change of 37% (45% among films), against a bar of 15% and 90% for predicting no change", "least_change_taken_as_resolved": "57%"}, "Tauc gap": {"bar": "missed, with an error in a change of 23%, against a bar of 9% and 39% for predicting no change", "least_change_taken_as_resolved": "26%"}, "mean bond length": {"bar": "missed, with an error in a change of 2.7% among films, against a bar of 2% and 22% for predicting no change", "least_change_taken_as_resolved": "4%"}, "mean coordination number": {"bar": "missed, with an error in a change of 13% (15% among films), against a bar of 10% and 69% for predicting no change", "least_change_taken_as_resolved": "17%"}}}, "known_limit": "In the comparison with measurements, five of nine films with much La or Zr had a calculated κ of 1.6 to 1.8 times the measured one, though two of LaLuO₃ had a third too little. So a rise in κ that comes from adding either may not be real.", "atoms_in_the_cell": {"Al": 5, "B": 23, "La": 12, "O": 60}, "density_g_per_cm3": 4.079, "youngs_modulus_gpa": 85.441, "mean_coordination": 4.65, "mean_bond_length_angstrom": 1.997, "formation_energy_ev_per_atom": -3.075, "bulk_modulus_gpa": 76.17, "shear_modulus_gpa": 32.535, "failures": [], "structure_from_the_learned_potential": {"cubic_cell_side_angstrom": 10.764, "positions_angstrom": {"Al": [[1.611, 9.934, 1.518], [8.033, 10.085, 10.154], [1.857, 10.046, 9.363], [9.772, 0.949, 8.06], [2.992, 0.672, 3.825]], "B": [[8.446, 5.064, 7.534], [9.535, 9.86, 1.779], [2.54, 9.212, 6.822], [6.774, 2.888, 4.525], [3.342, 4.34, 4.626], [0.672, 7.861, 0.093], [9.355, 1.81, 10.68], [7.967, 5.632, 9.874], [0.924, 1.823, 9.672], [9.502, 2.485, 6.379], [7.15, 2.964, 7.076], [6.495, 8.804, 6.358], [9.066, 8.999, 7.827], [8.51, 6.034, 3.223], [3.221, 2.871, 8.935], [5.74, 0.996, 3.398], [5.659, 2.378, 9.28], [1.875, 3.162, 2.957], [1.202, 10.71, 5.584], [4.05, 6.836, 0.541], [3.076, 5.186, 9.781], [2.73, 4.116, 6.844], [3.668, 4.773, 2.169]], "La": [[2.842, 7.656, 3.691], [0.115, 4.627, 0.884], [4.132, 1.656, 0.814], [0.266, 6.379, 8.334], [10.762, 4.883, 4.838], [5.763, 8.077, 9.147], [9.595, 1.481, 3.302], [6.991, 4.264, 1.389], [6.212, 6.294, 4.931], [4.65, 0.908, 6.776], [6.457, 8.786, 2.094], [9.739, 8.645, 5.011]], "O": [[3.613, 6.14, 1.628], [2.312, 4.225, 2.05], [9.325, 5.108, 2.627], [3.772, 4.435, 5.92], [8.444, 2.261, 7.286], [2.399, 0.637, 5.467], [2.474, 10.606, 0.143], [3.944, 5.095, 3.675], [7.374, 6.497, 2.603], [3.795, 4.085, 9.435], [8.207, 8.897, 8.882], [5.591, 0.345, 2.237], [8.733, 6.382, 4.534], [9.662, 4.918, 6.976], [1.681, 4.927, 6.939], [4.312, 1.808, 9.162], [6.864, 6.181, 10.424], [1.285, 8.217, 1.276], [2.613, 9.972, 2.958], [8.377, 5.983, 8.579], [5.99, 9.898, 7.045], [0.176, 0.083, 4.727], [9.292, 2.904, 5.117], [8.712, 4.674, 10.508], [8.914, 9.353, 0.697], [8.794, 2.134, 1.064], [0.681, 0.638, 9.0], [6.165, 7.55, 6.903], [3.229, 8.455, 6.005], [6.883, 1.761, 3.628], [0.738, 7.039, 4.544], [3.839, 6.354, 10.004], [2.106, 2.443, 9.803], [8.873, 9.831, 2.976], [5.105, 7.845, 3.673], [1.207, 9.64, 6.482], [6.519, 2.525, 5.825], [4.691, 1.017, 4.3], [9.339, 10.233, 7.294], [0.973, 8.553, 9.662], [6.372, 9.894, 10.522], [2.523, 1.882, 2.66], [6.143, 2.582, 10.491], [0.441, 3.117, 2.885], [3.003, 9.756, 8.044], [10.729, 10.582, 1.683], [2.955, 2.922, 7.533], [8.89, 0.881, 9.724], [10.646, 1.986, 6.908], [10.589, 6.818, 10.743], [4.656, 3.893, 1.674], [10.599, 2.41, 10.312], [6.205, 2.431, 8.048], [6.801, 4.088, 3.971], [1.744, 5.221, 9.88], [7.299, 8.823, 5.262], [9.655, 7.926, 7.242], [4.689, 8.006, 0.638], [7.312, 4.399, 7.142], [2.245, 3.566, 4.366]]}}, "structure_relaxed_by_dft": {"cubic_cell_side_angstrom": 10.701, "positions_angstrom": {"Al": [[1.576, 9.839, 1.493], [7.665, 10.335, 10.008], [1.829, 9.998, 9.284], [9.728, 1.021, 8.037], [2.979, 0.665, 3.779]], "B": [[8.381, 5.058, 7.461], [9.371, 9.751, 1.657], [2.518, 9.07, 6.817], [6.82, 2.746, 4.478], [3.379, 4.224, 4.597], [0.673, 7.801, 0.089], [9.28, 1.904, 10.63], [7.903, 5.639, 9.806], [0.949, 1.879, 9.663], [9.429, 2.482, 6.312], [7.087, 2.973, 7.01], [6.462, 8.796, 6.122], [8.931, 9.039, 7.869], [8.46, 5.917, 3.332], [3.205, 2.942, 8.924], [5.783, 0.854, 3.431], [5.646, 2.409, 9.231], [1.893, 3.094, 2.905], [1.205, 10.623, 5.563], [4.18, 6.842, 0.561], [3.081, 5.297, 9.72], [2.715, 4.117, 6.828], [3.713, 4.643, 2.113]], "La": [[2.822, 7.537, 3.652], [0.122, 4.64, 0.905], [4.279, 1.335, 0.759], [0.221, 6.354, 8.304], [0.037, 4.769, 4.822], [5.606, 8.206, 8.971], [9.563, 1.378, 3.237], [6.916, 4.238, 1.336], [6.094, 5.965, 5.033], [4.585, 0.967, 6.754], [6.535, 8.569, 2.445], [9.723, 8.521, 5.051]], "O": [[3.8, 6.034, 1.601], [2.3, 4.239, 2.076], [9.351, 5.114, 2.677], [3.787, 4.402, 5.904], [8.382, 2.302, 7.242], [2.407, 0.602, 5.432], [2.464, 10.51, 0.131], [4.025, 4.931, 3.639], [7.285, 6.317, 2.728], [3.778, 4.208, 9.302], [8.011, 9.005, 8.886], [5.686, 0.137, 2.297], [8.656, 6.248, 4.653], [9.611, 4.846, 6.952], [1.682, 4.95, 6.891], [4.285, 1.899, 9.132], [6.798, 6.169, 10.364], [1.351, 8.103, 1.257], [2.562, 9.883, 2.948], [8.287, 5.973, 8.495], [5.873, 9.866, 6.782], [0.179, 0.056, 4.698], [9.192, 2.817, 5.026], [8.685, 4.687, 10.423], [8.375, 9.666, 0.743], [8.74, 2.216, 1.099], [0.701, 0.7, 8.962], [6.276, 7.557, 6.756], [3.13, 8.189, 6.071], [6.958, 1.556, 3.684], [0.729, 6.938, 4.505], [3.846, 6.476, 9.939], [2.116, 2.518, 9.819], [9.021, 9.428, 2.933], [5.036, 7.632, 3.869], [1.201, 9.563, 6.474], [6.45, 2.5, 5.778], [4.68, 0.992, 4.25], [9.251, 10.246, 7.293], [0.962, 8.504, 9.593], [5.944, 10.325, 9.993], [2.539, 1.832, 2.559], [6.193, 2.556, 10.419], [0.455, 3.038, 2.872], [3.022, 9.676, 8.009], [10.586, 10.42, 1.442], [2.885, 2.92, 7.514], [8.782, 1.036, 9.646], [10.59, 2.034, 6.855], [10.436, 6.836, 10.695], [4.61, 3.688, 1.601], [10.544, 2.465, 10.281], [6.14, 2.503, 7.984], [6.844, 3.911, 3.852], [1.749, 5.336, 9.879], [7.241, 8.902, 4.999], [9.53, 7.941, 7.331], [4.841, 8.001, 0.727], [7.234, 4.426, 7.012], [2.288, 3.44, 4.355]]}}, "run_times": ["melt and quench on the learned potential PET-MAD-S 1.6 (with VASP's single points, to correct its pressure), 6 runs (100 atoms): 6,269 to 7,016 s each on 4 vCPUs (AMD EPYC).", "r²SCAN+rVV10 relaxation in VASP, 6 runs (100 atoms): 370 to 1,693 s each on 16 vCPUs (AMD EPYC).", "r²SCAN response to a field in VASP, 4 runs (100 atoms): 1,888 to 3,149 s each on 16 vCPUs (AMD EPYC).", "r²SCAN+rVV10 force constants in VASP, 4 runs (100 atoms): 728 to 1,254 s each on 16 vCPUs (AMD EPYC).", "r²SCAN+rVV10 elastic constants in VASP, 6 runs (100 atoms): 1,144 to 1,977 s each on 16 vCPUs (AMD EPYC, Intel Xeon).", "HSE06 levels in VASP, 4 runs (100 atoms): 227 to 319 s each on 16 vCPUs (AMD EPYC).", "r²SCAN optical spectrum in VASP, 4 runs (100 atoms): 625 to 1,813 s each on 16 vCPUs (AMD EPYC, Intel Xeon)."]}